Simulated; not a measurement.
{"formula": "PuBrF2", "space_group": "Cmcm", "property": "magnetic ground state among collinear orders", "method": {"name": "r²SCAN", "program": "dft", "known_error": "On compounds of Ce, Yb and the actinides in our tests, it told rightly whether a magnet has a net moment or is an antiferromagnet in 29 of 41, and gave moments to 30 of 43 that have no magnetic order."}, "notes": ["The moments are spins alone, and a site's is that within a sphere whose radius is about 0.4 of its atom's shortest bond.", "The values with spin–orbit coupling rest on a further run, with no atom moved and the spins started along c. All the others leave it out. A small change in an actinide's spin doesn't show that the coupling matters little.", "A partly filled 5f shell has several states in r²SCAN, and a calculation can end in one that is up to 0.1 eV per atom above the lowest, with another gap and another ranking of the magnetic orders.", "The moments on plutonium are the spins alone, without the orbital moment, which opposes the spin and is usually as large or larger. The real moments on plutonium, and their order, may be quite different, or they may vanish. With five 5f electrons plutonium's real moment is about 1 μB at most, and with six it is zero, so a larger spin here doesn't mean a larger real moment.", "r²SCAN puts the filled 5f levels of plutonium too high and the empty ones too low, so the real gap may be much wider than r²SCAN's, as it was by 1.5 to 2 eV in our tests of three dioxides."], "caution": "Some of these results are doubtful; see the notes after them.", "structure": {"cell": {"a": 3.963, "b": 10.802, "c": 7.172}, "sites": [["Pu", "4c", 0, 0.2306, 0.25], ["Br", "4c", 0, 0.9529, 0.25], ["F", "8f", 0, 0.3106, 0.5699]], "relaxed_in": "r²SCAN", "starting_structure": "a calculated one from the Alexandria database"}, "values": {"magnetic_order": "ferromagnetic", "kind_of_order_is_decided_in_this_method": false, "net_moment_μB_per_formula_unit": 5.0, "magnetisation_T": 0.76, "site_moments_μB": {"Pu": 4.51}, "with_spin_orbit": {"sizes_of_spin_moments_μB": {"Pu": 4.35}, "net_spin_moment_μB_per_formula_unit": 4.85}, "without_it_on_the_same_k_points": {"sizes_of_spin_moments_μB": {"Pu": 4.51}, "net_spin_moment_μB_per_formula_unit": 5.0}, "list_of_orders_from_another_structure_or_filling": [{"order": "spins opposed in all of the Pu–Pu pairs at 3.99 Å, half at 4.08 Å, half at 5.75 Å and all at 6.04 Å", "energy_meV_per_magnetic_atom": -6.4}, {"order": "spins opposed in all of the Pu–Pu pairs at 3.99 Å, half at 4.08 Å, half at 5.75 Å and half at 6.04 Å", "energy_meV_per_magnetic_atom": -6.1}, {"order": "spins opposed in all of the Pu–Pu pairs at 3.99 Å, half at 4.08 Å, half at 5.75 Å and none at 6.04 Å", "energy_meV_per_magnetic_atom": -5.6}, {"order": "parallel spins", "energy_meV_per_magnetic_atom": 0}, {"order": "spins opposed in none of the Pu–Pu pairs at 3.99 Å, half at 4.08 Å, all at 5.75 Å and half at 6.04 Å", "energy_meV_per_magnetic_atom": 3.3}]}, "ground_state": {"method": "r²SCAN", "program": "dft", "energy_above_hull_meV_per_atom": 17}, "notes_on_the_results": {"notes": ["By their coarse meshes of k-points, the list's energies can be several meV off.", "The runs in the list of orders had another structure, spin state or filling of the orbitals than the ground state, so their energies don't measure the coupling of its spins.", "The magnetic order is undecided, since an order that lay near or below parallel spins in rougher runs has no final run on this structure. The values are for the lowest that has one. The pairs that Br bridges at over 140° are Pu–Br–Pu at 5.75 Å (140°).", "This is the lowest state found from 11 collinear starts. The list's distances and energies, per Pu, are from rougher runs with fewer k-points, on the structure to which parallel spins first relaxed. With the two compared states relaxed and with the full k-points, the best other state (spins opposed in none of the pairs at 3.99 Å, all at 4.08 Å, none at 5.75 Å and all at 6.04 Å) lies 1.2 meV per Pu higher. The list leaves out further states, from +0.7 up.", "Parallel spins gain 27 meV per Pu by a distortion that changes the crystal's symmetry, to which an opposed order led. Much of that gain may come from another filling of the f orbitals, and not from the atoms' moves.", "A distortion to a lower symmetry shifts atoms by up to 0.08 Å, which is averaged out in the structure that is given.", "Another order, which lay 6.1 meV per Pu below parallel spins in the rougher runs, has no final run on this state's structure. So their lead may be smaller."]}}